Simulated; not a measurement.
{"formula": "Th2N2S", "space_group": "P-3m1", "property": "elastic stiffness", "method": {"name": "r²SCAN, from the stresses under strains of about 1% with the atoms relaxed, at 0 K", "program": "dft", "known_error": "In our tests of r²SCAN on semiconductors and insulators without moments, the bulk modulus was typically 6% from the measured one (167 crystals), and the shear modulus 4%, mostly too high (57)."}, "notes": ["The constants are the independent ones, in Voigt's notation, with x along a and y in the plane of a and b.", "The first three moduli are a polycrystal's, as Hill's means of Reuss's and Voigt's bounds, and they give the sound speeds and the Debye temperature. The hydrostatic bulk modulus is a single crystal's, in the limit of zero pressure. The minimum conductivity is Cahill's estimate of what vibrations alone would carry in the same solid fully disordered, at high temperature, and isn't the crystal's.", "An elastically stable crystal can still have unstable vibrations.", "The values leave out spin–orbit coupling.", "The remaining notes are on the crystal's structure and ground state.", "The gap in r²SCAN is typically 20 to 30% too narrow, by our tests."], "values": {"bulk_modulus_GPa": 129, "shear_modulus_GPa": 65.7, "young_modulus_GPa": 169, "poisson_ratio": 0.28, "elastically_stable": true, "elastic_constants_GPa": {"C11": 224, "C12": 111, "C13": 79.3, "C33": 189, "C44": 76.8, "C14": -3.0}, "density_g_per_cm3": 8.96, "hydrostatic_bulk_modulus_GPa": 128, "bulk_modulus_bounds_GPa": [128, 131], "shear_modulus_bounds_GPa": [65.0, 66.5], "universal_anisotropy_index": 0.14, "bulk_over_shear_modulus": 1.97, "young_moduli_along_x_y_z_GPa": [159, 159, 151], "linear_compressibilities_along_x_y_z_per_TPa": [2.16, 2.16, 3.48], "longitudinal_sound_speed_km_per_s": 4.92, "transverse_sound_speed_km_per_s": 2.71, "mean_sound_speed_km_per_s": 3.02, "debye_temperature_K": 334, "minimum_lattice_thermal_conductivity_W_per_m_K": 0.8}, "measured": ["Measured: density 9.04 g/cm³ (Ce2O2S type, X-ray density, X-ray diffraction)."], "structure": {"cell": {"a": 4.017, "c": 6.953}, "sites": [["Th", "2d", "1/3", "2/3", 0.2887], ["N", "2d", "1/3", "2/3", 0.6304], ["S", "1a", 0, 0, 0]], "relaxed_in": "r²SCAN", "starting_structure": "a calculated one from the Materials Project"}, "ground_state": {"method": "r²SCAN", "program": "dft", "energy_above_hull_meV_per_atom": 0, "magnetic_order": "none"}, "run_times": {"this_property": ["r²SCAN relaxation in a fixed cell for the elastic constants, 4 runs (5 atoms, 243 k-points, 4 steps): 17 to 21 s each on 4 vCPUs (AMD EPYC), summing to 76 s."]}}